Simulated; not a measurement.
{"material": "amorphous Al₀.₇Ca₀.₃O₁.₃₅ on SiGe₃", "family": "amorphous insulators on silicon, germanium and other cubic channels", "design": {"channel": "SiGe3", "host": "Al", "guest": "Ca", "share": 0.3, "nitrogen": 0}, "what": "one periodic stack of amorphous Al₀.₇Ca₀.₃O₁.₃₅ and SiGe₃(001), with two interfaces", "formula": "Al42Ca18Ge64O97Si24", "method": "A stack is periodic, with two abrupt interfaces on SiGe₃(001), and has no native oxide, interlayer, hydrogen or fixed charge. The insulator has just enough extra anions to take the electrons of the faces' cut bonds. The channel is an unstrained, ordered cell of eight atoms, and not a random alloy. The insulator was melted and quenched between the faces by the learned potential PET-MAD, with every mass set to 25 u, under restraints that keep the channel whole, its back bonds free of anions, the anions apart and the film unpolarised. Then r²SCAN relaxed it for up to about eight steps at one k-point, with the channel's inner planes held, and lined up the two sides by the potentials at their atoms. The insulator's edges are medians over 6 cells of the glass alone, which PET-MAD quenched and r²SCAN relaxed. They are from PBE0 with 1/ε∞ of exact exchange, in one snapshot of PET-MAD's zero-point and 300 K vibrations. The channel's edges are HSE06's at r²SCAN's lattice, with the valence edge raised as spin–orbit coupling raises r²SCAN's. The code is our DFT code, but for the channel's lattice and spin–orbit shift and the glass's ε∞, which are VASP's.", "check_against_measurements": {"summary": "This method failed its check, against internal photoemission from one group on 12 channels and photoemission from seven groups on silicon. Between channels, a change in the insulator's conduction edge over the channel's valence edge was 0.68 eV off (root mean square), where 0.5 was allowed and predicting no change gives 0.70. A change of insulator was 0.69 eV off for electrons, against 0.64, and 0.87 for holes, against 0.92. Without silica, both were about twice as far off as predicting no change. Against internal photoemission, the conduction edges of insulators other than silica lay 0.5 eV too low on silicon, on average, and 0.5 eV too high on germanium. Barriers for holes were 0.7 eV too high on average, and Al₂O₃'s and HfO₂'s on silicon 0.9 to 2.3 eV too high. Nine of the alloy channels weren't compared, SiGe among them. The channel's gap, which the barrier for electrons subtracts, is unchecked, as are the density, the permittivity and the bonds.", "properties": {}}, "caveats": ["The potential feels no long-range field, and it sets where the ions near the interface end up, and so the interface's dipole. Melting eight pairs again in r²SCAN moved their mean barriers by up to 0.7 eV, and the standard errors leave that out.", "A stack has a gap if r²SCAN gives it over 0.3 eV at its one k-point. The others are averaged in, and the mean is unsound if they are the majority.", "By our own rule, a cell is partly crystallised if its cations' strongest Bragg peak is over half a perfect crystal's. Glassy ones have 0.15 to 0.4 of it, and some lie between.", "The hybrid's gaps of these glasses can miss those of real films by about 2 eV either way. Silica's is 9.9 eV against a measured 8.9 (Afanas'ev and Stesmans, 2000)."], "this_stack": {"electron_barrier_ev": 1.613, "hole_barrier_ev": 4.439, "r2scan_gap_at_one_k_point_ev": 1.275}, "mean_of_all_stacks": {"electron_barrier_ev": 2.536, "hole_barrier_ev": 3.516, "percent_with_a_gap": 80.0}, "partly_crystallised": false, "strongest_bragg_peak_of_the_cations": 0.134, "mean_atom_of_the_channel_faces": {"bonds_to_insulator_anions": 2.062, "bonds_to_insulator_cations": 0.062, "bonds_along_the_face": 0.0, "share_with_under_four_bonds": 0.0}, "largest_force_left_ev_angstrom": 0.049, "quench_ps": 13.8, "structure_from_learned_potential": {"lattice_angstrom": [[11.229, 0.0, 0.0], [0.0, 11.229, 0.0], [0.0, 0.0, 32.99]], "sites_fractional": [["Ge", 0.0216, 0.0188, 0.4245], ["Ge", 0.243, 0.2289, 0.4247], ["Ge", 0.0388, 0.4955, 0.4268], ["Ge", 0.2668, 0.7962, 0.4168], ["Ge", 0.5141, 0.9731, 0.4251], ["Ge", 0.7282, 0.2516, 0.4251], ["Ge", 0.5011, 0.5231, 0.421], ["Ge", 0.7505, 0.7177, 0.4271], ["Ge", 0.3877, 0.1151, 0.3852], ["Ge", 0.3621, 0.6316, 0.3801], ["Ge", 0.8756, 0.1339, 0.3855], ["Ge", 0.8906, 0.6101, 0.3847], ["Si", 0.1451, 0.3732, 0.3802], ["Si", 0.1243, 0.8936, 0.3759], ["Si", 0.621, 0.3838, 0.3809], ["Si", 0.6491, 0.8693, 0.3827], ["Si", 0.2571, 0.008, 0.3388], ["Si", 0.2522, 0.5001, 0.3385], ["Si", 0.7572, 0.0042, 0.3419], ["Si", 0.7529, 0.4999, 0.3411], ["Ge", 0.0037, 0.2551, 0.3418], ["Ge", 0.0016, 0.7505, 0.3413], ["Ge", 0.5012, 0.2507, 0.3415], ["Ge", 0.5063, 0.7534, 0.3415], ["Ge", 0.1264, 0.1236, 0.2978], ["Ge", 0.3736, 0.3764, 0.2978], ["Ge", 0.1264, 0.6236, 0.2978], ["Ge", 0.3736, 0.8764, 0.2978], ["Ge", 0.6264, 0.1236, 0.2978], ["Ge", 0.8736, 0.3764, 0.2978], ["Ge", 0.6264, 0.6236, 0.2978], ["Ge", 0.8736, 0.8764, 0.2978], ["Ge", 0.0014, 0.9986, 0.2543], ["Ge", 0.2486, 0.2514, 0.2543], ["Ge", 0.0014, 0.4986, 0.2543], ["Ge", 0.2486, 0.7514, 0.2543], ["Ge", 0.5014, 0.9986, 0.2543], ["Ge", 0.7486, 0.2514, 0.2543], ["Ge", 0.5014, 0.4986, 0.2543], ["Ge", 0.7486, 0.7514, 0.2543], ["Ge", 0.3736, 0.1236, 0.2118], ["Ge", 0.3736, 0.6236, 0.2118], ["Ge", 0.8736, 0.1236, 0.2118], ["Ge", 0.8736, 0.6236, 0.2118], ["Si", 0.1264, 0.3764, 0.2118], ["Si", 0.1264, 0.8764, 0.2118], ["Si", 0.6264, 0.3764, 0.2118], ["Si", 0.6264, 0.8764, 0.2118], ["Si", 0.2486, 0.9986, 0.1702], ["Si", 0.2486, 0.4986, 0.1702], ["Si", 0.7486, 0.9986, 0.1702], ["Si", 0.7486, 0.4986, 0.1702], ["Ge", 0.0014, 0.2514, 0.1702], ["Ge", 0.0014, 0.7514, 0.1702], ["Ge", 0.5014, 0.2514, 0.1702], ["Ge", 0.5014, 0.7514, 0.1702], ["Ge", 0.1264, 0.1236, 0.1276], ["Ge", 0.3736, 0.3764, 0.1276], ["Ge", 0.1264, 0.6236, 0.1276], ["Ge", 0.3736, 0.8764, 0.1276], ["Ge", 0.6264, 0.1236, 0.1276], ["Ge", 0.8736, 0.3764, 0.1276], ["Ge", 0.6264, 0.6236, 0.1276], ["Ge", 0.8736, 0.8764, 0.1276], ["Ge", 0.0039, 0.994, 0.0833], ["Ge", 0.2477, 0.2598, 0.0813], ["Ge", 0.997, 0.4996, 0.0818], ["Ge", 0.2554, 0.7474, 0.0821], ["Ge", 0.4987, 0.9982, 0.0839], ["Ge", 0.7564, 0.2474, 0.083], ["Ge", 0.4978, 0.4997, 0.084], ["Ge", 0.7467, 0.7563, 0.083], ["Ge", 0.379, 0.1288, 0.0416], ["Ge", 0.3482, 0.5911, 0.0387], ["Ge", 0.8714, 0.1065, 0.0398], ["Ge", 0.8671, 0.6272, 0.0396], ["Si", 0.116, 0.3795, 0.0356], ["Si", 0.1339, 0.8794, 0.0396], ["Si", 0.6314, 0.378, 0.0439], ["Si", 0.6146, 0.8727, 0.0397], ["Si", 0.2365, 0.0311, 0.0002], ["Si", 0.1439, 0.4876, 0.9739], ["Si", 0.7273, 0.003, 0.9981], ["Si", 0.7158, 0.5244, 0.0014], ["Ge", 0.0096, 0.2227, 0.9969], ["Ge", 0.0196, 0.736, 0.9981], ["Ge", 0.5395, 0.2272, 0.0012], ["Ge", 0.4949, 0.7186, 0.0029], ["Ca", 0.5338, 0.1468, 0.663], ["O", 0.2026, 0.9271, 0.7087], ["Ca", 0.2743, 0.2087, 0.9211], ["Al", 0.046, 0.1327, 0.8447], ["O", 0.6122, 0.2291, 0.8853], ["O", 0.6485, 0.6974, 0.7536], ["O", 0.8284, 0.1662, 0.5969], ["O", 0.2669, 0.6897, 0.527], ["Al", 0.9688, 0.1575, 0.5652], ["O", 0.0776, 0.1648, 0.6032], ["O", 0.5239, 0.5528, 0.6704], ["O", 0.7695, 0.1352, 0.6827], ["O", 0.92, 0.2899, 0.537], ["O", 0.677, 0.5282, 0.6058], ["Ca", 0.4862, 0.3252, 0.8281], ["O", 0.582, 0.6602, 0.538], ["Al", 0.1445, 0.7069, 0.4934], ["Al", 0.6724, 0.6733, 0.5793], ["O", 0.2467, 0.6089, 0.8814], ["Al", 0.7736, 0.5311, 0.9162], ["O", 0.0957, 0.2293, 0.8031], ["O", 0.3218, 0.8795, 0.8889], ["Al", 0.768, 0.0354, 0.5718], ["Al", 0.7896, 0.2415, 0.6437], ["Al", 0.1401, 0.6568, 0.6434], ["O", 0.327, 0.9778, 0.8073], ["Ca", 0.9541, 0.8348, 0.6005], ["O", 0.4986, 0.1984, 0.511], ["Al", 0.1917, 0.2253, 0.5166], ["O", 0.7979, 0.705, 0.4783], ["O", 0.8057, 0.5799, 0.6797], ["Ca", 0.8732, 0.4768, 0.5868], ["O", 0.6127, 0.6177, 0.9841], ["O", 0.9539, 0.7249, 0.8336], ["Al", 0.8518, 0.8245, 0.9263], ["Al", 0.4037, 0.593, 0.6987], ["O", 0.7836, 0.8732, 0.7998], ["Al", 0.5426, 0.3541, 0.9122], ["O", 0.3984, 0.8785, 0.5649], ["O", 0.1345, 0.1769, 0.7026], ["Al", 0.6339, 0.8773, 0.813], ["O", 0.5517, 0.9741, 0.917], ["Al", 0.2379, 0.0697, 0.6848], ["O", 0.149, 0.3635, 0.8792], ["O", 0.6543, 0.1215, 0.9814], ["O", 0.6214, 0.6245, 0.4362], ["O", 0.5482, 0.9593, 0.479], ["O", 0.7423, 0.3239, 0.473], ["O", 0.7259, 0.1169, 0.5254], ["Ca", 0.2124, 0.7475, 0.9278], ["O", 0.6261, 0.486, 0.9019], ["Al", 0.5433, 0.087, 0.8814], ["O", 0.4973, 0.1244, 0.5938], ["O", 0.2639, 0.4472, 0.9501], ["O", 0.9757, 0.9572, 0.47], ["Ca", 0.8182, 0.1208, 0.9123], ["O", 0.1461, 0.1337, 0.9811], ["O", 0.2434, 0.6326, 0.6849], ["O", 0.394, 0.1213, 0.873], ["O", 0.2738, 0.2753, 0.4743], ["Ca", 0.1445, 0.6651, 0.8284], ["Ca", 0.0127, 0.1074, 0.7544], ["O", 0.0601, 0.7368, 0.7402], ["O", 0.3724, 0.1306, 0.6993], ["Ca", 0.0948, 0.3011, 0.6521], ["Al", 0.6621, 0.8801, 0.6387], ["Ca", 0.4652, 0.7844, 0.503], ["O", 0.2859, 0.1705, 0.5564], ["O", 0.8867, 0.4766, 0.8832], ["Al", 0.3569, 0.515, 0.7799], ["Al", 0.4383, 0.2196, 0.5578], ["O", 0.7832, 0.4643, 0.9638], ["O", 0.4038, 0.3849, 0.887], ["O", 0.4112, 0.8461, 0.4316], ["Al", 0.893, 0.6836, 0.5193], ["O", 0.6517, 0.7302, 0.6292], ["Al", 0.6246, 0.6216, 0.8007], ["Al", 0.5996, 0.1026, 0.4918], ["O", 0.3118, 0.9887, 0.9607], ["O", 0.1365, 0.1193, 0.4385], ["O", 0.1992, 0.8202, 0.4638], ["Ca", 0.652, 0.5135, 0.4975], ["Al", 0.6654, 0.5898, 0.6564], ["Al", 0.2705, 0.4634, 0.8968], ["O", 0.6477, 0.3009, 0.6339], ["Ca", 0.8506, 0.7109, 0.7603], ["O", 0.581, 0.0146, 0.8341], ["O", 0.6344, 0.1308, 0.4399], ["O", 0.9345, 0.5334, 0.5248], ["O", 0.079, 0.1165, 0.5247], ["Al", 0.4687, 0.0433, 0.7956], ["Al", 0.6031, 0.3905, 0.5928], ["Ca", 0.3167, 0.8375, 0.7596], ["O", 0.2776, 0.4012, 0.8043], ["Al", 0.4997, 0.9716, 0.5893], ["O", 0.5872, 0.7418, 0.8343], ["O", 0.6849, 0.8882, 0.6958], ["Al", 0.9036, 0.5631, 0.8377], ["Ca", 0.3288, 0.4724, 0.5214], ["Al", 0.0613, 0.8525, 0.704], ["Al", 0.7679, 0.2699, 0.5224], ["Al", 0.1317, 0.3709, 0.824], ["Ca", 0.341, 0.8422, 0.6551], ["Al", 0.938, 0.5012, 0.6751], ["O", 0.8112, 0.9382, 0.6339], ["O", 0.1436, 0.6344, 0.9823], ["O", 0.5007, 0.5234, 0.8002], ["O", 0.6512, 0.9325, 0.5794], ["O", 0.3627, 0.4697, 0.729], ["Al", 0.9907, 0.3536, 0.9056], ["Ca", 0.306, 0.2619, 0.7465], ["Al", 0.1474, 0.6071, 0.7301], ["O", 0.9955, 0.7874, 0.9468], ["Al", 0.9026, 0.8832, 0.8349], ["O", 0.4828, 0.2836, 0.9554], ["Al", 0.8125, 0.986, 0.6856], ["O", 0.0518, 0.7812, 0.6571], ["Ca", 0.5677, 0.6863, 0.9013], ["O", 0.5334, 0.9141, 0.7679], ["O", 0.7734, 0.5719, 0.8084], ["O", 0.164, 0.082, 0.8742], ["Al", 0.5802, 0.8137, 0.7284], ["O", 0.5149, 0.9382, 0.642], ["O", 0.4588, 0.3717, 0.5718], ["O", 0.8245, 0.7002, 0.5675], ["O", 0.4389, 0.7677, 0.9523], ["O", 0.9419, 0.9518, 0.7126], ["O", 0.9521, 0.2427, 0.9472], ["O", 0.7011, 0.3801, 0.5507], ["O", 0.948, 0.2272, 0.8716], ["O", 0.4406, 0.7523, 0.7108], ["O", 0.048, 0.4965, 0.7131], ["O", 0.9907, 0.0062, 0.8164], ["O", 0.9842, 0.3805, 0.4576], ["Al", 0.292, 0.0074, 0.8591], ["O", 0.46, 0.189, 0.7814], ["O", 0.8999, 0.3563, 0.6518], ["O", 0.8623, 0.9214, 0.8843], ["Al", 0.2605, 0.8033, 0.565], ["O", 0.1185, 0.5812, 0.4636], ["O", 0.793, 0.9377, 0.9604], ["Al", 0.1965, 0.0693, 0.5868], ["O", 0.0356, 0.4587, 0.9442], ["O", 0.9168, 0.994, 0.5563], ["Al", 0.0349, 0.9554, 0.5195], ["O", 0.0367, 0.5415, 0.6324], ["O", 0.0224, 0.7754, 0.5208], ["O", 0.7703, 0.6913, 0.9153], ["O", 0.237, 0.724, 0.6093], ["Al", 0.0059, 0.4026, 0.5093], ["O", 0.2525, 0.021, 0.6337], ["O", 0.0377, 0.4981, 0.8172], ["O", 0.4599, 0.4951, 0.4714], ["O", 0.1544, 0.9268, 0.5608], ["O", 0.2558, 0.6378, 0.7715], ["Al", 0.4176, 0.9131, 0.9309], ["O", 0.1454, 0.3716, 0.5308]]}, "structure_after_r2scan": {"lattice_angstrom": [[11.229, 0.0, 0.0], [0.0, 11.229, 0.0], [0.0, 0.0, 32.99]], "sites_fractional": [["Ge", 0.0214, 0.0213, 0.427], ["Ge", 0.2389, 0.2277, 0.4252], ["Ge", 0.0285, 0.4869, 0.4271], ["Ge", 0.2597, 0.788, 0.4159], ["Ge", 0.5012, 0.9629, 0.4258], ["Ge", 0.7186, 0.2479, 0.4258], ["Ge", 0.4959, 0.5206, 0.42], ["Ge", 0.7416, 0.7142, 0.4277], ["Ge", 0.3821, 0.1111, 0.3863], ["Ge", 0.3585, 0.6281, 0.379], ["Ge", 0.8725, 0.1333, 0.388], ["Ge", 0.886, 0.6107, 0.3858], ["Si", 0.1403, 0.3706, 0.3808], ["Si", 0.1226, 0.8961, 0.3773], ["Si", 0.6175, 0.3814, 0.3812], ["Si", 0.6434, 0.8682, 0.3842], ["Si", 0.2543, 0.0064, 0.3386], ["Si", 0.2489, 0.4963, 0.3381], ["Si", 0.7552, 0.0021, 0.3427], ["Si", 0.7511, 0.4984, 0.3411], ["Ge", 0.0002, 0.2517, 0.3419], ["Ge", 0.0006, 0.7508, 0.3417], ["Ge", 0.4982, 0.2478, 0.3415], ["Ge", 0.5046, 0.7525, 0.3413], ["Ge", 0.1264, 0.1236, 0.2978], ["Ge", 0.3736, 0.3764, 0.2978], ["Ge", 0.1264, 0.6236, 0.2978], ["Ge", 0.3736, 0.8764, 0.2978], ["Ge", 0.6264, 0.1236, 0.2978], ["Ge", 0.8736, 0.3764, 0.2978], ["Ge", 0.6264, 0.6236, 0.2978], ["Ge", 0.8736, 0.8764, 0.2978], ["Ge", 0.0014, 0.9986, 0.2543], ["Ge", 0.2486, 0.2514, 0.2543], ["Ge", 0.0014, 0.4986, 0.2543], ["Ge", 0.2486, 0.7514, 0.2543], ["Ge", 0.5014, 0.9986, 0.2543], ["Ge", 0.7486, 0.2514, 0.2543], ["Ge", 0.5014, 0.4986, 0.2543], ["Ge", 0.7486, 0.7514, 0.2543], ["Ge", 0.3736, 0.1236, 0.2118], ["Ge", 0.3736, 0.6236, 0.2118], ["Ge", 0.8736, 0.1236, 0.2118], ["Ge", 0.8736, 0.6236, 0.2118], ["Si", 0.1264, 0.3764, 0.2118], ["Si", 0.1264, 0.8764, 0.2118], ["Si", 0.6264, 0.3764, 0.2118], ["Si", 0.6264, 0.8764, 0.2118], ["Si", 0.2486, 0.9986, 0.1702], ["Si", 0.2486, 0.4986, 0.1702], ["Si", 0.7486, 0.9986, 0.1702], ["Si", 0.7486, 0.4986, 0.1702], ["Ge", 0.0014, 0.2514, 0.1702], ["Ge", 0.0014, 0.7514, 0.1702], ["Ge", 0.5014, 0.2514, 0.1702], ["Ge", 0.5014, 0.7514, 0.1702], ["Ge", 0.1264, 0.1236, 0.1276], ["Ge", 0.3736, 0.3764, 0.1276], ["Ge", 0.1264, 0.6236, 0.1276], ["Ge", 0.3736, 0.8764, 0.1276], ["Ge", 0.6264, 0.1236, 0.1276], ["Ge", 0.8736, 0.3764, 0.1276], ["Ge", 0.6264, 0.6236, 0.1276], ["Ge", 0.8736, 0.8764, 0.1276], ["Ge", 0.0027, 0.9945, 0.0841], ["Ge", 0.2459, 0.2603, 0.0822], ["Ge", 0.9951, 0.5006, 0.0828], ["Ge", 0.2551, 0.746, 0.0824], ["Ge", 0.4974, 0.9993, 0.085], ["Ge", 0.7548, 0.2476, 0.084], ["Ge", 0.496, 0.5013, 0.0845], ["Ge", 0.7451, 0.7567, 0.0838], ["Ge", 0.3755, 0.1283, 0.0428], ["Ge", 0.3427, 0.5869, 0.0388], ["Ge", 0.8663, 0.1046, 0.041], ["Ge", 0.8621, 0.6254, 0.0403], ["Si", 0.1121, 0.3786, 0.0372], ["Si", 0.1312, 0.8772, 0.0405], ["Si", 0.6271, 0.3761, 0.0454], ["Si", 0.6097, 0.871, 0.0411], ["Si", 0.2319, 0.0303, 0.0021], ["Si", 0.1316, 0.4842, 0.9756], ["Si", 0.7204, 0.0015, 0.0005], ["Si", 0.7099, 0.5219, 0.0029], ["Ge", 0.0035, 0.2218, 0.9994], ["Ge", 0.0123, 0.736, 0.9998], ["Ge", 0.5333, 0.2284, 0.0025], ["Ge", 0.4891, 0.7174, 0.0055], ["Ca", 0.5136, 0.1365, 0.6622], ["O", 0.1794, 0.925, 0.7078], ["Ca", 0.2576, 0.2038, 0.9217], ["Al", 0.0278, 0.1265, 0.8461], ["O", 0.5926, 0.2286, 0.8838], ["O", 0.6257, 0.692, 0.7554], ["O", 0.8086, 0.1548, 0.5975], ["O", 0.2493, 0.6799, 0.5281], ["Al", 0.9491, 0.1497, 0.5652], ["O", 0.0581, 0.1577, 0.6031], ["O", 0.5001, 0.5501, 0.6712], ["O", 0.7432, 0.1249, 0.6825], ["O", 0.8978, 0.2818, 0.5377], ["O", 0.6558, 0.5189, 0.6069], ["Ca", 0.4612, 0.3169, 0.8286], ["O", 0.5667, 0.653, 0.5384], ["Al", 0.1296, 0.696, 0.4936], ["Al", 0.6548, 0.6635, 0.5801], ["O", 0.2297, 0.6057, 0.8835], ["Al", 0.7597, 0.5286, 0.9173], ["O", 0.0752, 0.2243, 0.8049], ["O", 0.3101, 0.8765, 0.8913], ["Al", 0.7481, 0.0281, 0.5703], ["Al", 0.7673, 0.2313, 0.644], ["Al", 0.1155, 0.6476, 0.6451], ["O", 0.3063, 0.9682, 0.8088], ["Ca", 0.9336, 0.8247, 0.6018], ["O", 0.4873, 0.2003, 0.5118], ["Al", 0.1704, 0.2097, 0.5111], ["O", 0.7845, 0.7085, 0.4794], ["O", 0.7804, 0.5707, 0.6818], ["Ca", 0.8513, 0.4662, 0.5866], ["O", 0.6075, 0.6173, 0.9872], ["O", 0.9351, 0.7188, 0.8349], ["Al", 0.8405, 0.8216, 0.928], ["Al", 0.3796, 0.5878, 0.6994], ["O", 0.7647, 0.8666, 0.8008], ["Al", 0.5285, 0.3525, 0.912], ["O", 0.3792, 0.8645, 0.5676], ["O", 0.1166, 0.1754, 0.7024], ["Al", 0.6143, 0.8707, 0.8131], ["O", 0.5414, 0.9751, 0.9175], ["Al", 0.2164, 0.0661, 0.6834], ["O", 0.1326, 0.3601, 0.8803], ["O", 0.6476, 0.1204, 0.9842], ["O", 0.6138, 0.6209, 0.4374], ["O", 0.5274, 0.9579, 0.4805], ["O", 0.7265, 0.3206, 0.4741], ["O", 0.7077, 0.11, 0.525], ["Ca", 0.2036, 0.7443, 0.9302], ["O", 0.611, 0.4859, 0.9037], ["Al", 0.5281, 0.0848, 0.8808], ["O", 0.4717, 0.1146, 0.5934], ["O", 0.2501, 0.4425, 0.9512], ["O", 0.9699, 0.9479, 0.4698], ["Ca", 0.8107, 0.1124, 0.9153], ["O", 0.1404, 0.1332, 0.9843], ["O", 0.2188, 0.6249, 0.6869], ["O", 0.3768, 0.116, 0.8739], ["O", 0.2695, 0.2792, 0.4747], ["Ca", 0.1262, 0.6617, 0.8307], ["Ca", 0.9963, 0.103, 0.7552], ["O", 0.0456, 0.7399, 0.7436], ["O", 0.3524, 0.1219, 0.6989], ["Ca", 0.0727, 0.2951, 0.6504], ["Al", 0.6439, 0.8716, 0.6393], ["Ca", 0.4481, 0.7746, 0.5034], ["O", 0.2661, 0.1581, 0.5524], ["O", 0.872, 0.4726, 0.8844], ["Al", 0.3373, 0.5091, 0.7809], ["Al", 0.4159, 0.2125, 0.5573], ["O", 0.7719, 0.4609, 0.9645], ["O", 0.3866, 0.3801, 0.8884], ["O", 0.4029, 0.8347, 0.4336], ["Al", 0.8758, 0.6743, 0.5199], ["O", 0.633, 0.7218, 0.6296], ["Al", 0.6051, 0.6149, 0.8022], ["Al", 0.5816, 0.1009, 0.491], ["O", 0.3056, 0.9917, 0.9618], ["O", 0.131, 0.1254, 0.4475], ["O", 0.1881, 0.8034, 0.4628], ["Ca", 0.634, 0.5065, 0.4976], ["Al", 0.6427, 0.582, 0.657], ["Al", 0.2541, 0.4596, 0.898], ["O", 0.6261, 0.2914, 0.6341], ["Ca", 0.8282, 0.7036, 0.7599], ["O", 0.5609, 0.0084, 0.834], ["O", 0.6231, 0.1281, 0.4402], ["O", 0.911, 0.522, 0.5243], ["O", 0.058, 0.1047, 0.5263], ["Al", 0.447, 0.0343, 0.7958], ["Al", 0.5799, 0.3821, 0.5933], ["Ca", 0.2867, 0.8331, 0.759], ["O", 0.2597, 0.3939, 0.8054], ["Al", 0.4801, 0.9624, 0.5898], ["O", 0.5715, 0.736, 0.836], ["O", 0.6625, 0.8787, 0.6972], ["Al", 0.8864, 0.5575, 0.8381], ["Ca", 0.2991, 0.4575, 0.5131], ["Al", 0.0388, 0.8489, 0.705], ["Al", 0.7461, 0.2638, 0.523], ["Al", 0.1137, 0.3656, 0.825], ["Ca", 0.3196, 0.8378, 0.6542], ["Al", 0.913, 0.4926, 0.6767], ["O", 0.7942, 0.924, 0.6366], ["O", 0.1322, 0.6312, 0.9839], ["O", 0.4805, 0.5177, 0.802], ["O", 0.6334, 0.9267, 0.5811], ["O", 0.3447, 0.4639, 0.7302], ["Al", 0.977, 0.35, 0.9074], ["Ca", 0.2913, 0.2579, 0.7442], ["Al", 0.1231, 0.6053, 0.7324], ["O", 0.9842, 0.7855, 0.9486], ["Al", 0.8844, 0.8771, 0.8355], ["O", 0.4775, 0.2837, 0.9565], ["Al", 0.79, 0.9772, 0.6872], ["O", 0.0247, 0.769, 0.66], ["Ca", 0.5561, 0.6861, 0.9028], ["O", 0.5115, 0.906, 0.7686], ["O", 0.7551, 0.5663, 0.8093], ["O", 0.1464, 0.0753, 0.8756], ["Al", 0.5559, 0.8058, 0.729], ["O", 0.4961, 0.9297, 0.6426], ["O", 0.4345, 0.3615, 0.5744], ["O", 0.8083, 0.6876, 0.5689], ["O", 0.4322, 0.7683, 0.9547], ["O", 0.9203, 0.9482, 0.7146], ["O", 0.9468, 0.2376, 0.9492], ["O", 0.68, 0.3725, 0.5519], ["O", 0.9327, 0.2215, 0.8741], ["O", 0.415, 0.7465, 0.7119], ["O", 0.017, 0.5008, 0.7166], ["O", 0.9726, 0.001, 0.8175], ["O", 0.965, 0.3716, 0.4561], ["Al", 0.2749, 0.0012, 0.8605], ["O", 0.4358, 0.1802, 0.7821], ["O", 0.8766, 0.3464, 0.6536], ["O", 0.849, 0.9166, 0.8856], ["Al", 0.2397, 0.7919, 0.5658], ["O", 0.1088, 0.5627, 0.4672], ["O", 0.7843, 0.9361, 0.9622], ["Al", 0.176, 0.0632, 0.5846], ["O", 0.0218, 0.456, 0.9463], ["O", 0.8961, 0.9821, 0.5567], ["Al", 0.0164, 0.9439, 0.5205], ["O", 0.0147, 0.5293, 0.6345], ["O", 0.0068, 0.7637, 0.5214], ["O", 0.7582, 0.6887, 0.9176], ["O", 0.2088, 0.7183, 0.6108], ["Al", 0.9831, 0.3918, 0.5081], ["O", 0.2317, 0.0169, 0.6324], ["O", 0.0209, 0.4933, 0.8182], ["O", 0.4473, 0.4944, 0.4699], ["O", 0.1367, 0.9171, 0.5605], ["O", 0.2344, 0.6301, 0.7731], ["Al", 0.4087, 0.9124, 0.9322], ["O", 0.1215, 0.3535, 0.528]]}, "definitions": "The barrier for holes is the channel's valence edge less the insulator's, and that for electrons is the insulator's conduction edge less the channel's. By our own rule, the glass's valence edge passes over one filled level for every 20 anions, which in oxides usually puts it 0.2 to 0.7 eV under the highest, and with nitrogen can put it further. Its conduction edge passes over up to as many empty levels that are spread over fewer than ten atoms.", "run_times": ["r²SCAN and HSE06 on the channel's crystal in our DFT code (8 atoms): 227 s on 16 vCPUs (AMD EPYC).", "melt, quench and vibrations of the glass with PET-MAD, 6 runs (120 atoms): 1,281 to 2,503 s each on 4 vCPUs (AMD EPYC, Intel Xeon).", "r²SCAN relaxation of the glass in our DFT code, 6 runs (120 atoms): 113 to 518 s each on 16 vCPUs (AMD EPYC, Intel Xeon).", "levels of the glass in our DFT code, once with HSE06 and twice with dielectric-dependent PBE0, 6 runs (120 atoms): 210 to 281 s each on 16 vCPUs (AMD EPYC).", "melt and quench of the insulator on the channel with PET-MAD, 10 runs (245 atoms): 531 to 1,505 s each on 16 vCPUs (AMD EPYC, Intel Xeon).", "r²SCAN relaxation of the stack in our DFT code, 10 runs (245 atoms): 160 to 1,078 s each on 16 vCPUs (AMD EPYC, Intel Xeon)."]}